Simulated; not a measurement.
{"formula": "LiPdIrF6", "space_group": "P-31c", "property": "effective masses", "method": {"name": "r²SCAN without spin–orbit coupling or phonons, as the bare bands' conductivity masses, averaged over each edge's carriers at 300 K", "program": "The DFT code and BoltzTraP2 26.3.1"}, "notes": ["A carrier's mass is the harmonic mean over directions.", "The distance to the next band is the least at one k-point, among the states within 0.1 eV of the edge.", "Spin–orbit coupling on its heavy atoms can change the masses markedly.", "The moments are held in their order, which a real crystal may have lost at 300 K. Another order, even of nearly the same energy, can halve or double a heavy mass.", "Values are capped at 50 mₑ. A heavier mass is only rough, and the interpolation's noise can make it far too light.", "The remaining notes are on the crystal's structure and ground state.", "With spin–orbit coupling a gap in r²SCAN is usually too narrow, so it needn't be nearer the real one than the gap without.", "r²SCAN can choose the wrong magnetic order, or give one to a crystal that really has none."], "caution": "Some of these results are doubtful; see the notes after them.", "structure": {"cell": {"a": 5.178, "c": 9.323}, "sites": [["Li", "2c", "1/3", "2/3", 0.25], ["Pd", "2b", 0, 0, 0], ["Ir", "2d", "2/3", "1/3", 0.25], ["F", "12i", -0.0002, 0.3491, 0.6346]], "relaxed_in": "r²SCAN", "starting_structure": "a calculated one from the Alexandria database"}, "values": {"electron_mass_mₑ": 45, "electron_masses_by_direction_mₑ": {"in the ab plane": 39, "along c": "over 50"}, "electron_density_of_states_mass_mₑ": 36, "effective_density_of_conduction_states_at_300_K_per_cm3": 5.4e+21, "conduction_bottom_at": "M", "distance_to_the_next_conduction_band_of_its_spin_eV": 0.0, "hole_mass_mₑ": 10, "hole_masses_by_direction_mₑ": {"in the ab plane": 14, "along c": 7.0}, "hole_density_of_states_mass_mₑ": 18, "effective_density_of_valence_states_at_300_K_per_cm3": 1.9e+21, "valence_top_at": "A", "distance_to_the_next_valence_band_of_its_spin_eV": 0.0}, "ground_state": {"method": "r²SCAN", "program": "dft", "energy_above_hull_meV_per_atom": 16, "magnetic_order": "antiferromagnetic"}, "notes_on_the_results": {"notes": ["Electrons, whose edge lies at M: 39.1 mₑ in the ab plane and 66 along c, with a harmonic mean of 45.3. Their density-of-states mass, with all bands and valleys, is 35.7 mₑ. At the edge's own wavevector, the next band of its spin lies 0.05 eV higher. Among the states within 0.1 eV of the edge, that vertical distance falls to zero.", "Two bands of one spin meet at the valence top, to within 5 meV.", "The gap of these bands, 1.16 eV, is well under HSE06's, 2.51, so their edges may be other states than the real ones, or have other shapes.", "The remaining notes are on the crystal's structure and ground state.", "Without a U, the gap in r²SCAN of a compound with moments on an open d shell can be several times too narrow."], "on_the_method": {"known_error": "We have no test on magnets or on bands as narrow as its electrons' and holes', whose masses depend strongly on the functional, and whose real carriers often hop as small polarons."}}, "run_times": {"this_property": ["r²SCAN single point with band energies, 6 runs (18 atoms, 196 k-points, spin-polarised): from 16 s (bands at 1 k-point) to 34 s (bands at 246 k-points) on 16 vCPUs, summing to 2.2 min.", "BoltzTraP2, band interpolation and Boltzmann transport (18 atoms, 16 bands, 347 irreducible k-points): 14 s on 4 vCPUs (Intel Xeon).", "Together these used 36 vCPU-minutes."]}}